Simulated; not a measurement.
{"formula": "LaBi3Se6", "space_group": "P2_1/m", "property": "Bader charges", "method": {"name": "r²SCAN+rVV10, with Bader's analysis of the density", "program": "our DFT code", "known_error": "In our tests on over 100 crystals, our DFT code's and VASP's mean charges of an element differed by 0.01 e in the median, and by about 0.3 e at most, in perchlorates, where our DFT code's match a calculation with all the electrons."}, "notes": ["Sites are numbered by element in the order of the structure's list, and are given only where an element's atoms differ by 0.05 e or more.", "A Bader charge is not an oxidation state: in a salt it's usually smaller, and in an alloy it also counts how the atoms share the space.", "Our own script averages the atoms' charges, and gives any maximum of the density on a bond between two like atoms of a non-metal or metalloid to those atoms.", "The values leave out spin–orbit coupling.", "The remaining notes are on the crystal's structure and ground state.", "Without spin–orbit coupling, the gap in r²SCAN+rVV10 of a compound of Pb, Bi or Po can be far wider than the real one, as it is in PbTe and Bi₂Te₃.", "With spin–orbit coupling a gap in r²SCAN+rVV10 is usually too narrow, so it needn't be nearer the real one than the gap without."], "caution": "The crystal's structure or ground state is in some doubt; see the notes after the results.", "structure": {"cell": {"a": 12.213, "b": 4.164, "c": 12.117, "beta": 108.36}, "sites": [["La", "2e", 0.1918, 0.25, 0.0419], ["Bi", "2e", 0.3385, 0.25, 0.4434], ["Bi", "2e", 0.5978, 0.25, 0.1505], ["Bi", "2e", 0.9711, 0.25, 0.6905], ["Se", "2e", 0.1193, 0.25, 0.4758], ["Se", "2e", 0.2439, 0.25, 0.8015], ["Se", "2e", 0.5723, 0.25, 0.3958], ["Se", "2e", 0.6065, 0.25, 0.9229], ["Se", "2e", 0.7701, 0.25, 0.7508], ["Se", "2e", 0.9669, 0.25, 0.1111]], "relaxed_in": "r²SCAN+rVV10", "starting_structure": "a calculated one from the Alexandria database"}, "values": {"mean_charges_e": {"La": 1.84, "Bi": 1.16, "Se": -0.89}, "charges_of_unlike_sites_e": {"Se1": -0.73, "Se2": -0.82, "Se3": -0.79, "Se4": -0.97, "Se5": -0.93, "Se6": -1.08}, "mean_basin_volumes_Å3": {"La": 21.7, "Bi": 24.4, "Se": 32.9}}, "ground_state": {"method": "r²SCAN+rVV10", "program": "our DFT code", "energy_above_hull_meV_per_atom": 3, "magnetic_order": "none"}, "notes_on_the_results": {"notes": ["The remaining notes are on the crystal's structure and ground state.", "The ground state's band edges weren't searched for again with spin–orbit coupling, so its gap with that may be too wide."]}, "run_times": {"this_property": ["Our DFT code, r²SCAN+rVV10 single point with Bader charges (20 atoms, 81 k-points): 28 s on 16 vCPUs (AMD EPYC)."]}}